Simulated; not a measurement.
{"layers_of": "OH", "formula": "HO", "series": "Only the coverage changes.", "face": "NiAl(100)", "about": "Part of a network of reactions for the thermal atomic layer deposition of NiAl on itself. The slab was cut from the crystal at rev-vdW-DF2's lattice (a = 2.881 Å), and is 8.6 Å thick, with its lowest 57% of atoms held and Al outermost. In rev-vdW-DF2 its surface energy is 26% above that of the lowest face that was tried, (110), at chemical potentials midway between those of the film's equilibria with its two neighbouring solids. In rev-vdW-DF2's tests of this slab with Cl, CO and an adatom, a finer k-mesh than the energies' moved an energy of adsorption by up to 0.02 eV (1.4%), a wider cell (where the site was the same) by 0.007 eV (0.4%), and more held layers by 0.03 eV (1.9%), where the percentages are of those energies' mean size.", "method": "Plane-wave PAW DFT in our DFT code. rev-vdW-DF2 made the structures and vibrations, from starts that learned potentials proposed, and r²SCAN+rVV10, optB88-vdW and RPBE are single points on those structures. optB88-vdW is close kin to rev-vdW-DF2, so their agreement shows little. RPBE has no dispersion, so it binds large fragments too weakly, to the slab and to each other. A star marks what is adsorbed. Energies are electronic, with no zero-point energy unless they say so. PET-MAD ran with D3 dispersion. The slab is Al48Ni36, with its lowest 48 atoms held, in a cell of 1.00 nm² by 25 Å, with a dipole correction. Its k-mesh is 2×2 shifted for structures and 3×3 shifted for energies, which are extrapolated from a Gaussian smearing of 0.2 eV. Each energy had a search for lower electronic states. rev-vdW-DF2's also tested for a magnet, and the other methods have spin only where it found one. Each layer is the lowest that was found with every copy whole and touching the slab, and with no atom of the slab over about 1.8 Å from its site. It has to repeat with the cell, so an order that doesn't fit is missed. Copies may not come within bonding distance, of about 1.25 single bonds, except by metal, Si or B atoms, or as bare P. Nothing here tests a layer against breaking up, or against a compound of the film.", "known_errors": ["Against 9 binding energies of H, O and small molecules on Ru, Rh and Ir, derived from measurements, the mean absolute error was 0.33 eV (29% of the mean size) in rev-vdW-DF2, 0.49 (43%) in r²SCAN+rVV10, 0.33 (29%) in optB88-vdW and 0.29 (25%) in RPBE. In rev-vdW-DF2, all of them were too strong. RPBE's error is mostly that of NH₃ and two alkanes, which it binds too weakly or not at all. In rev-vdW-DF2, 7 differences between them of over 0.2 eV (0.61 on average) were 25% off, and 100% had the right sign. So rev-vdW-DF2 missed our pass mark (0.2 eV and 25%, with differences under 50% off and 85% right in sign). Trends between faces are barely tested. No measured case had a halogen, a precursor or a large ligand, or was on Mo or a compound.", "Against the 7 densest layers seen in vacuum on Ru and Rh, the mean absolute error was 0.10 of a layer (17% of the mean size) in rev-vdW-DF2, 0.14 (23%) in r²SCAN+rVV10, 0.10 (17%) in optB88-vdW and 0.08 (14%) in RPBE. Ours end where one more molecule binds by under 30 kT, partly at assumed temperatures, and Cl's and Br's were 56% and 31% too dense in rev-vdW-DF2, though slow sticking may limit the measured ones. Against 2 measured falls of binding with coverage on Ru, the mean absolute error was 0.18 eV (41% of the mean size) in rev-vdW-DF2, 0.15 (34%) in r²SCAN+rVV10, 0.18 (40%) in optB88-vdW and 0.07 (16%) in RPBE. So rev-vdW-DF2 met our pass mark (20% in the layers, and 0.2 eV and 50% in the falls). No measured case was of a large ligand, or on Mo or a compound.", "For 42 random fragments and faces, a search twice as long from another seed differed by 0.010 eV a copy on average over 216 counts (4% of their mean change with coverage), and 0.24 at worst, where no atom of the slab had moved by over 0.8 Å. Where one had, it was 0.037 eV a copy on average over 69 counts (11% of their mean change with coverage), and 0.23 at worst.", "In 54 random cases with no spin in the narrower cells, VASP's r²SCAN+rVV10 gave the changes in a copy's mean energy with coverage within 0.011 eV of this program's on average (2.4% of their mean size), and 0.05 eV at worst."], "search": "At each count the learned potential PET-MAD began 64 to 96 relaxations, of ordered and random arrangements and of changes to the lowest. Another learned potential also ranked the lowest, with short anneals. DFT relaxed up to 4 of each count, and a lower one may exist.", "reaction": "H2O(g) → OH* + 0.5 H2(g)", "how_to_read": "A further copy's energy is the mean for those added since the row before. Structures have z from the clean slab's highest atom. Distances between copies leave out H. Only the last listed copy vibrates, with everything else still, and it needn't be a typical one.", "clean_face_in_rev-vdW-DF2": {"sides_Å": [[10.39, 0.0], [-3.99, 9.59]], "repeats_of_its_smallest_cell": 12, "work_function_eV": 4.22, "highest_atoms_Å": "Ni 2.40 8.79 -1.36; Ni 4.79 7.19 -1.37; Ni 7.19 5.59 -1.36; Ni -1.60 7.99 -1.37; Ni 0.80 6.39 -1.37; Ni 3.20 4.79 -1.37; Ni 5.59 3.20 -1.37; Ni 7.99 1.60 -1.36; Ni -0.80 4.00 -1.36; Ni 1.60 2.40 -1.36; Ni 3.99 0.80 -1.37; Ni 0.00 0.00 -1.37; Al 2.80 6.79 0.00; Al 5.19 5.19 0.00; Al 7.59 3.59 0.00; Al -1.20 5.99 0.00; Al 1.20 4.40 0.00; Al 3.60 2.80 0.00; Al 5.99 1.20 0.00; Al 4.39 9.19 0.00; Al -0.40 2.00 0.00; Al 2.00 0.40 0.00; Al 0.40 8.39 0.00; Al 6.79 7.59 0.00"}, "layers": [{"copies": 1, "per_nm²": 1.0, "each_further_copy_eV": {"rev-vdW-DF2": -1.89, "r²SCAN+rVV10": -2.04, "optB88-vdW": -1.99, "RPBE": -1.51, "range": "0.53 eV, 29% of their mean size (0.15 eV without RPBE)", "signs": "agree"}, "in_rev-vdW-DF2": {"copies_by_their_bonds": {"O to 2 Al": 1}, "bonds_to_the_slab_Å": {"O–Al": "1.93"}, "mean_bader_charge_e": -0.96, "work_function_eV": 4.05, "largest_move_of_a_slab_atom_Å": 0.14, "the_last_copy's_wavenumbers_cm-1": "178 285 420 536 856 3506", "structure_Å": "O 2.00 5.59 1.42; H 2.67 5.14 1.97"}}, {"copies": 4, "per_nm²": 4.0, "each_further_copy_eV": {"rev-vdW-DF2": -1.92, "r²SCAN+rVV10": -2.08, "optB88-vdW": -2.02, "RPBE": -1.5, "range": "0.58 eV, 31% of their mean size (0.16 eV without RPBE)", "signs": "agree"}, "mean_of_all_copies_eV": {"rev-vdW-DF2": -1.92, "r²SCAN+rVV10": -2.07, "optB88-vdW": -2.01, "RPBE": -1.5}, "in_rev-vdW-DF2": {"copies_by_their_bonds": {"O to 2 Al": 4}, "bonds_to_the_slab_Å": {"O–Al": "1.93 to 1.97"}, "to_the_nearest_other_copy_Å": "2.82 to 2.83", "mean_bader_charge_e": -0.93, "work_function_eV": 3.5, "largest_move_of_a_slab_atom_Å": 0.21, "the_last_copy's_wavenumbers_cm-1": "215 289 425 694 949 3473", "structure_Å": "O 2.72 1.65 1.43; H 3.37 1.22 2.02; O 0.36 3.22 1.38; H 1.06 2.76 1.90; O -2.00 4.79 1.38; H -1.29 4.33 1.89; O 6.04 6.36 1.41; H 6.76 5.88 1.88"}}, {"copies": 6, "per_nm²": 6.0, "each_further_copy_eV": {"rev-vdW-DF2": -1.86, "r²SCAN+rVV10": -2.01, "optB88-vdW": -1.95, "RPBE": -1.43, "range": "0.58 eV, 32% of their mean size (0.15 eV without RPBE)", "signs": "agree"}, "mean_of_all_copies_eV": {"rev-vdW-DF2": -1.9, "r²SCAN+rVV10": -2.05, "optB88-vdW": -1.99, "RPBE": -1.48}, "in_rev-vdW-DF2": {"copies_by_their_bonds": {"O to 2 Al": 6}, "bonds_to_the_slab_Å": {"O–Al": "1.97"}, "to_the_nearest_other_copy_Å": "2.88", "mean_bader_charge_e": -0.92, "work_function_eV": 3.06, "largest_move_of_a_slab_atom_Å": 0.23, "the_last_copy's_wavenumbers_cm-1": "220 246 399 711 900 3484", "structure_Å": "O 2.77 1.61 1.41; H 3.47 1.15 1.92; O 0.37 3.21 1.41; H 1.07 2.75 1.92; O -2.02 4.81 1.41; H -1.32 4.34 1.92; O 5.97 6.41 1.41; H 6.67 5.94 1.92; O 3.57 8.01 1.41; H 4.27 7.54 1.92; O 1.17 9.60 1.41; H 1.87 9.14 1.92"}}, {"copies": 8, "per_nm²": 8.0, "each_further_copy_eV": {"rev-vdW-DF2": -1.59, "r²SCAN+rVV10": -1.65, "optB88-vdW": -1.7, "RPBE": -1.13, "range": "0.57 eV, 38% of their mean size (0.11 eV without RPBE)", "signs": "agree"}, "mean_of_all_copies_eV": {"rev-vdW-DF2": -1.82, "r²SCAN+rVV10": -1.95, "optB88-vdW": -1.92, "RPBE": -1.39}, "in_rev-vdW-DF2": {"copies_by_their_bonds": {"O to 2 Al": 8}, "bonds_to_the_slab_Å": {"O–Al": "1.92 to 2.01"}, "to_the_nearest_other_copy_Å": "2.73 to 2.87", "mean_bader_charge_e": -0.91, "work_function_eV": 2.99, "largest_move_of_a_slab_atom_Å": 0.27, "the_last_copy's_wavenumbers_cm-1": "236 287 365 531 787 3580", "structure_Å": "O 2.78 1.60 1.42; H 3.47 1.14 1.94; O 0.34 3.22 1.42; H 1.03 2.75 1.95; O -2.04 4.79 1.38; H -1.34 4.31 1.88; O 5.98 6.41 1.42; H 6.67 5.95 1.94; O 3.55 8.03 1.42; H 4.24 7.58 1.95; O 1.19 9.63 1.38; H 1.90 9.16 1.88; O 4.38 4.00 1.39; H 3.67 4.48 1.88; O 2.11 5.52 1.44; H 1.52 5.91 2.12"}}, {"copies": 10, "per_nm²": 10.0, "each_further_copy_eV": {"rev-vdW-DF2": -1.67, "r²SCAN+rVV10": -1.82, "optB88-vdW": -1.8, "RPBE": -1.26, "range": "0.56 eV, 34% of their mean size (0.15 eV without RPBE)", "signs": "agree"}, "mean_of_all_copies_eV": {"rev-vdW-DF2": -1.79, "r²SCAN+rVV10": -1.92, "optB88-vdW": -1.89, "RPBE": -1.36}, "in_rev-vdW-DF2": {"copies_by_their_bonds": {"O to 2 Al": 6, "O to 1 Al": 4}, "bonds_to_the_slab_Å": {"O–Al": "1.79 to 1.97"}, "to_the_nearest_other_copy_Å": "2.82 to 2.89", "mean_bader_charge_e": -0.87, "work_function_eV": 3.84, "largest_move_of_a_slab_atom_Å": 0.18, "the_last_copy_is_bonded": "O to 2 Al", "the_last_copy's_wavenumbers_cm-1": "240 250 412 769 907 3385", "structure_Å": "O 6.90 2.41 1.36; H 7.57 1.98 1.93; O 1.69 0.41 1.71; H 2.15 1.15 2.16; O -2.07 4.96 1.39; H -2.70 5.53 1.90; O 1.13 9.75 1.39; H 0.50 10.32 1.90; O 4.88 5.20 1.71; H 5.34 5.94 2.16; O -0.29 7.21 1.36; H 0.38 6.77 1.93; O 2.05 5.62 1.33; H 2.83 5.26 1.83; O 3.63 2.60 1.72; H 4.18 3.27 2.17; O 6.82 7.39 1.72; H 7.38 8.06 2.17; O 9.24 0.83 1.33; H 10.02 0.47 1.83"}}, {"copies": 12, "per_nm²": 12.1, "each_further_copy_eV": {"rev-vdW-DF2": -1.73, "r²SCAN+rVV10": -1.88, "optB88-vdW": -1.85, "RPBE": -1.18, "range": "0.70 eV, 42% of their mean size (0.15 eV without RPBE)", "signs": "agree"}, "mean_of_all_copies_eV": {"rev-vdW-DF2": -1.78, "r²SCAN+rVV10": -1.91, "optB88-vdW": -1.89, "RPBE": -1.33}, "in_rev-vdW-DF2": {"copies_by_their_bonds": {"O to 2 Al": 8, "O to 1 Al": 4}, "bonds_to_the_slab_Å": {"O–Al": "1.79 to 1.96"}, "to_the_nearest_other_copy_Å": "2.80 to 2.88", "mean_bader_charge_e": -0.87, "work_function_eV": 3.66, "largest_move_of_a_slab_atom_Å": 0.14, "the_last_copy_is_bonded": "O to 2 Al", "the_last_copy's_wavenumbers_cm-1": "225 356 412 697 888 3468", "structure_Å": "O 6.03 1.34 1.69; H 5.68 0.52 2.11; O -2.77 8.65 1.31; H -2.13 8.14 1.85; O 4.33 3.93 1.33; H 4.96 3.47 1.93; O 0.30 8.64 1.69; H 0.11 7.80 2.16; O 0.42 3.15 1.34; H 1.08 2.67 1.90; O 2.03 5.55 1.34; H 2.71 5.09 1.88; O 7.42 3.78 1.68; H 7.04 2.97 2.08; O 9.08 0.83 1.33; H 8.42 1.19 1.95; O 5.93 6.32 1.33; H 6.58 5.84 1.89; O 3.63 7.95 1.33; H 4.31 7.51 1.88; O -1.33 6.20 1.69; H -1.54 5.36 2.15; O 2.76 1.52 1.34; H 3.37 1.00 1.90"}}, {"copies": 13, "per_nm²": 13.1, "mean_of_all_copies_eV": {"rev-vdW-DF2": -1.71, "r²SCAN+rVV10": -1.84, "optB88-vdW": -1.82, "RPBE": -1.24}, "in_rev-vdW-DF2": {"copies_by_their_bonds": {"O to 2 Al": 8, "O to 1 Al": 5}, "bonds_to_the_slab_Å": {"O–Al": "1.80 to 1.92"}, "to_the_nearest_other_copy_Å": "2.47 to 2.81", "mean_bader_charge_e": -0.87, "work_function_eV": 3.9, "largest_move_of_a_slab_atom_Å": 1.09, "the_last_copy_is_bonded": "O to 1 Al", "the_last_copy's_wavenumbers_cm-1": "204 223 495 680 855 3522", "structure_Å": "O -1.18 6.00 1.69; H -1.92 6.56 2.01; O 3.75 7.70 1.34; H 4.36 7.00 1.71; O 0.62 0.90 1.40; H 0.36 0.03 1.80; O 5.23 5.48 1.68; H 4.96 4.71 2.22; O -0.97 9.47 1.26; H -1.36 8.99 2.01; O 8.53 0.65 1.58; H 7.60 0.89 1.90; O 8.23 3.32 1.56; H 8.62 4.16 1.91; O 1.01 7.75 1.49; H 0.41 7.09 1.91; O 2.12 5.34 1.29; H 2.81 4.79 1.75; O 3.51 3.02 1.70; H 4.11 2.40 2.16; O 5.92 1.15 1.74; H 5.56 0.32 2.11; O 0.43 3.36 1.47; H 1.18 3.00 1.99; O -3.45 7.73 1.69; H -3.99 7.04 2.14"}}, {"copies": 14, "per_nm²": 14.1, "mean_of_all_copies_eV": {"rev-vdW-DF2": -1.62, "r²SCAN+rVV10": -1.76, "optB88-vdW": -1.73, "RPBE": -1.13}, "in_rev-vdW-DF2": {"copies_by_their_bonds": {"O to 2 Al": 10, "O to 1 Al": 4}, "bonds_to_the_slab_Å": {"O–Al": "1.80 to 1.94"}, "to_the_nearest_other_copy_Å": "2.52 to 2.79", "mean_bader_charge_e": -0.87, "work_function_eV": 3.68, "largest_move_of_a_slab_atom_Å": 0.45, "the_last_copy_is_bonded": "O to 2 Al", "the_last_copy's_wavenumbers_cm-1": "264 422 542 734 969 3401", "structure_Å": "O 1.94 7.97 1.42; H 2.46 8.74 1.75; O 3.29 2.99 1.65; H 4.09 3.04 2.20; O 4.31 9.25 1.61; H 5.02 8.81 2.11; O 0.50 3.36 1.33; H 1.22 3.01 1.91; O -1.85 4.81 1.38; H -1.11 4.37 1.85; O -0.43 6.93 1.39; H 0.23 6.45 1.93; O 0.81 0.82 1.36; H 0.50 -0.03 1.76; O 5.77 1.18 1.62; H 6.00 2.02 2.04; O 8.54 2.26 1.39; H 8.19 1.38 1.68; O 3.40 -0.07 1.31; H 3.98 0.63 1.72; O 4.41 6.13 1.44; H 5.09 6.76 1.80; O 6.66 7.71 1.72; H 7.44 7.39 2.20; O 6.12 4.03 1.43; H 6.47 4.55 2.17; O 1.95 5.41 1.32; H 2.54 4.80 1.82"}}, {"copies": 17, "per_nm²": 17.1, "mean_of_all_copies_eV": {"rev-vdW-DF2": -1.37, "r²SCAN+rVV10": -1.49, "optB88-vdW": -1.49, "RPBE": -0.84}, "in_rev-vdW-DF2": {"copies_by_their_bonds": {"O to 2 Al": 13, "O to 1 Al": 3, "O to 3 Al": 1}, "bonds_to_the_slab_Å": {"O–Al": "1.79 to 2.05"}, "to_the_nearest_other_copy_Å": "2.39 to 2.61", "mean_bader_charge_e": -0.88, "work_function_eV": 3.28, "largest_move_of_a_slab_atom_Å": 1.3, "the_last_copy_is_bonded": "O to 2 Al", "the_last_copy's_wavenumbers_cm-1": "361 395 492 744 805 3606", "structure_Å": "O -2.48 8.32 1.48; H -1.61 7.90 1.70; O 5.37 8.56 1.43; H 5.88 9.36 1.76; O -1.61 5.06 1.45; H -2.27 5.47 2.11; O 7.40 0.55 0.91; H 7.90 1.33 1.36; O 3.75 3.71 1.37; H 4.24 3.15 2.03; O 1.97 5.63 1.22; H 2.46 5.00 1.80; O 5.57 2.07 2.18; H 5.68 1.45 2.92; O -0.23 7.15 1.23; H 0.46 6.64 1.72; O 6.35 4.14 1.25; H 6.14 3.38 1.90; O -3.52 6.30 2.77; H -3.15 6.95 3.38; O 0.94 9.35 1.32; H 1.65 8.76 1.85; O 4.66 6.18 1.38; H 4.65 5.96 2.34; O 2.71 7.86 2.21; H 3.45 8.47 2.40; O 2.84 1.22 1.25; H 3.60 0.69 1.61; O -1.80 2.57 1.44; H -1.59 2.94 2.31; O 0.58 3.57 1.31; H -0.09 4.17 1.72; O 0.36 1.04 1.49; H 0.90 1.50 2.17"}}, {"copies": 18, "per_nm²": 18.1, "mean_of_all_copies_eV": {"rev-vdW-DF2": -1.23, "r²SCAN+rVV10": -1.33, "optB88-vdW": -1.36, "RPBE": -0.71}, "in_rev-vdW-DF2": {"copies_by_their_bonds": {"O to 2 Al": 9, "O to 1 Al": 6, "O to 3 Al": 2, "O to 2 Al and 1 Ni": 1}, "bonds_to_the_slab_Å": {"O–Al": "1.78 to 2.02", "O–Ni": "2.00"}, "to_the_nearest_other_copy_Å": "2.36 to 2.64", "mean_bader_charge_e": -0.87, "work_function_eV": 3.61, "largest_move_of_a_slab_atom_Å": 1.56, "the_last_copy_is_bonded": "O to 3 Al", "the_last_copy's_wavenumbers_cm-1": "368 403 498 732 943 3417", "structure_Å": "O 4.00 3.77 1.16; H 4.23 3.28 1.98; O 3.31 -0.28 1.89; H 3.78 0.59 2.04; O 5.16 1.63 1.90; H 5.69 1.14 2.55; O 2.20 1.82 1.24; H 1.79 2.65 1.76; O 1.25 3.93 1.96; H 1.93 4.58 2.25; O 6.79 3.67 1.32; H 6.38 2.92 1.82; O 1.29 5.91 0.20; H 0.60 6.29 0.93; O 5.50 5.91 1.85; H 4.56 6.02 2.26; O -0.89 2.09 1.48; H -0.38 1.58 2.19; O 1.77 8.21 1.24; H 2.32 8.96 1.56; O 7.35 0.78 1.13; H 8.08 1.42 1.46; O -2.16 5.68 3.06; H -2.89 5.09 3.31; O -1.07 4.46 0.86; H -1.02 3.75 1.58; O 3.04 6.13 2.24; H 2.74 6.81 2.87; O -0.41 6.95 1.48; H -0.26 7.25 2.40; O 4.85 8.47 1.74; H 5.25 9.06 2.41; O 0.52 0.46 2.91; H 0.94 0.98 3.62; O -2.86 7.80 1.85; H -2.93 7.59 2.82"}}], "denser_layers": "With 19 copies PET-MAD's relaxations left no such layer: two copies came within bonding distance (23 starts); one of the slab's atoms left its site (9 starts). DFT didn't try that count. So the last row is where the search ended, and a real layer may saturate before or after it.", "lower_structures": ["In rev-vdW-DF2, with 18 in the cell, a start in which two copies came within bonding distance ended 2.76 eV a cell lower, so that layer is at best metastable."], "whether_the_methods_agree_on_further_copies": {"margin_eV": 0.05, "on_each_member's_sign": {"agree": 6, "disagree": 0}, "on_each_pair's_order": {"agree": 12, "disagree": 1, "too_close_to_tell": 2}}, "doubts": ["Some of these results are doubtful; see the notes after them."], "notes_on_the_results": {"doubts": ["With 13, 17, 18 in the cell, atoms of the slab move by up to 1.6 Å, which the listed structures don't show. So those energies include a lifting of atoms or a rebuilding of the face, which wasn't searched for itself. They can lie several eV a cell above the lowest, so no further copy's energy is listed between such a row and the next."]}, "run_times": ["a search for a fragment's layers with the learned potential PET-MAD (124 atoms): 3,864 s on 16 vCPUs (AMD EPYC).", "anneals by molecular dynamics, and relaxations with a learned potential, and not DFT, 10 runs (86 to 120 atoms): 80 to 138 s each on one shared H100.", "relaxations with a learned potential, and not DFT, 10 runs (86 to 120 atoms): 1 to 2 s each on one shared H100.", "rev-vdW-DF2 relaxation of a slab in our DFT code, 39 runs (84 to 120 atoms): 37 to 247 s each on 16 vCPUs (AMD EPYC, Intel Xeon).", "rev-vdW-DF2 single point on a slab in our DFT code, with a search for lower electronic states, 12 runs (84 to 120 atoms): 25 to 804 s each on 16 vCPUs (AMD EPYC, Intel Xeon).", "r²SCAN+rVV10 single point on a slab in our DFT code, with a search for lower electronic states, 11 runs (84 to 120 atoms): 110 to 512 s each on 16 vCPUs (AMD EPYC, Intel Xeon).", "optB88-vdW single point on a slab in our DFT code, with a search for lower electronic states, 11 runs (84 to 120 atoms): 37 to 144 s each on 16 vCPUs (AMD EPYC, Intel Xeon).", "RPBE single point on a slab in our DFT code, with a search for lower electronic states, 11 runs (84 to 120 atoms): 28 to 106 s each on 16 vCPUs (AMD EPYC, Intel Xeon).", "rev-vdW-DF2 force constants of an adsorbate by finite differences in our DFT code, 10 runs (86 to 120 atoms): 156 to 601 s each on 16 vCPUs (AMD EPYC, Intel Xeon)."]}